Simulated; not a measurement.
{"formula": "Ba3HfS5", "space_group": "I4/mcm", "property": "electric field gradients and quadrupole couplings", "method": {"name": "r²SCAN+rVV10", "program": "dft", "known_error": "In our tests on 74 crystals, 83 quadrupole couplings of various elements lay typically 10% from the measured ones, and within 25% four times in five, though small ones can be far off."}, "notes": ["The gradients are for atoms at rest. Vzz is the tensor's principal value of largest size. A coupling is the size of eQVzz/h, for the isotope's tabulated quadrupole moment Q (Stone, IAEA, INDC(NDS)-0833, 2021). A site's number counts its element's sites in the structure's order.", "Spin–orbit coupling is left out, which can move the gradients at and beside Hf. In our tests it moved some heavy elements' by next to nothing, and Bi's in Bi₂Se₃ by over half.", "The remaining notes are on the crystal's structure and ground state.", "The gap in r²SCAN+rVV10 is typically 20 to 30% too narrow, by our tests."], "structure": {"cell": {"a": 8.427, "c": 14.38}, "sites": [["Ba", "4a", 0, 0, 0.25], ["Ba", "8h", 0.1606, 0.6606, 0], ["Hf", "4b", 0, 0.5, 0.25], ["S", "4c", 0, 0, 0], ["S", "16l", 0.1554, 0.6554, 0.3507]], "relaxed_in": "r²SCAN+rVV10", "starting_structure": "a calculated one from the Alexandria database"}, "values": {"sites": {"Ba1": {"Vzz_1e21_V_per_m2": -2.35, "asymmetry": 0.0, "isotope": "137Ba", "quadrupole_coupling_size_MHz": 13.4, "highest_NQR_line_MHz": 6.72}, "Ba2": {"Vzz_1e21_V_per_m2": -10.7, "asymmetry": 0.46, "isotope": "137Ba", "quadrupole_coupling_size_MHz": 61.0, "highest_NQR_line_MHz": 31.6}, "Hf": {"Vzz_1e21_V_per_m2": -8.56, "asymmetry": 0.0, "isotope": "177Hf", "quadrupole_coupling_size_MHz": 698, "highest_NQR_line_MHz": 150}, "S1": {"Vzz_1e21_V_per_m2": 2.07, "asymmetry": 0.0, "Vzz_axis": "along c", "isotope": "33S", "quadrupole_coupling_size_MHz": 3.48, "highest_NQR_line_MHz": 1.74}, "S2": {"Vzz_1e21_V_per_m2": -2.48, "asymmetry": 0.47, "Vzz_axis": "towards a neighbouring Hf", "isotope": "33S", "quadrupole_coupling_size_MHz": 4.16, "highest_NQR_line_MHz": 2.16}}}, "ground_state": {"method": "r²SCAN+rVV10", "program": "dft", "energy_above_hull_meV_per_atom": 75, "magnetic_order": "none"}, "notes_on_the_results": {"notes": ["By Löwdin's projections, S1's p orbital along the axis of Vzz holds 1.62 electrons, and the two across it 1.62 each on average; S2's p orbital along the axis of Vzz holds 1.55 electrons, and the two across it 1.58 each on average. These counts move charge from anions to cations, so they compare only between sites with like neighbours, and to about 0.03 electron. In our tests an imbalance of under 0.2 electron followed the gradient poorly."]}, "run_times": {"this_property": ["r²SCAN+rVV10 single point with electric field gradients (18 atoms, 75 k-points): 35 s on 4 vCPUs (AMD EPYC).", "r²SCAN+rVV10 single point (18 atoms, 75 k-points): 38 s on 4 vCPUs (AMD EPYC).", "Together these used 4.9 vCPU-minutes."]}}